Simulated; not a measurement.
{"formula": "Sc2RuCuGa4", "space_group": "Amm2", "property": "Mössbauer parameters", "of": {"nucleus": "99Ru"}, "method": {"name": "r²SCAN", "program": "dft", "known_error": "In our tests its isomer shifts missed 11 measured ones by 0.06 mm/s on average, of a range of 1.9."}, "notes": ["The parameters are for atoms at rest. Velocities are for the γ ray of 89.4 keV. The coupling is eQVzz, for the excited level's tabulated quadrupole moment Q of +231 mb (Stone, IAEA, INDC(NDS)-0833, 2021).", "The isomer shift is against Ru metal, from the density at the nucleus by a straight line that is fitted to the measured shifts of 11 sites. Four of those are complex ions, which we calculated in salts of our own choice. We haven't compared this nucleus's calculated couplings with measured ones."], "values": {"sites": {"Ru": {"isomer_shift_mm_per_s": -0.29, "quadrupole_coupling_mm_per_s": -0.2, "Vzz_1e21_V_per_m2": -2.58, "asymmetry": 0.41, "Vzz_axis": "along c (towards a neighbouring Sc)"}}}, "structure": {"cell": {"a": 6.569, "b": 4.073, "c": 9.725}, "sites": [["Sc", "2a", 0, 0, 0], ["Sc", "2b", 0.5, 0, 0.1553], ["Ru", "2a", 0, 0, 0.2837], ["Cu", "2b", 0.5, 0, 0.8688], ["Ga", "4c", 0.2045, 0, 0.7085], ["Ga", "4c", 0.3062, 0, 0.4426]], "relaxed_in": "r²SCAN", "starting_structure": "a calculated one from the Open Quantum Materials Database"}, "ground_state": {"method": "r²SCAN", "program": "dft", "energy_above_hull_meV_per_atom": 28, "magnetic_order": "none"}, "notes_on_the_results": {"notes": ["By Löwdin's projections, Ru's d orbitals hold 7.57 electrons, and dxy + dx²−y² − (dxz + dyz)/2 − dz² is −0.07, with z along the axis of Vzz. These counts move charge from anions to cations, so they compare only between sites with like neighbours, and to about 0.03 electron. A positive imbalance makes Vzz more positive, but uneven p orbitals, which aren't counted, often outweigh it."]}, "run_times": {"this_property": ["r²SCAN single point with electric field gradients, 2 runs (8 atoms): 28 s (1,536 k-points) and 48 s (3,240 k-points) on 16 vCPUs (AMD EPYC).", "r²SCAN single point (8 atoms, 750 k-points): 64 s on 4 vCPUs (AMD EPYC).", "Together these used 25 vCPU-minutes."]}}